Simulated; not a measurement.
{"formula": "Cu4SiP8", "space_group": "I4_1/a", "property": "point defect", "of": {"defect": "Ge on P's site", "site": ["P", "16f", 0.1536, 0.4776, 0.1041]}, "method": {"name": "HSE06 supercell at one k-point, with the atoms held where r²SCAN left them after a search in PBEsol, and corrected for its size", "program": "VASP 6.6.1, with our DFT code for the band gap and the permittivities, our DFT code for the step to the valence-band top, and pydefect 0.10.1 for the correction", "known_error": "Only two deep acceptors' levels were checked, which were 0.06 and 0.13 eV deeper than measured. Any check of this hybrid's levels against measurement, here or in the notes, used r²SCAN's step from the supercell's highest filled level to the valence-band top. None was repeated with the hybrid's own step, which is used here. That step is calculated in our DFT code, and is taken to be the same in VASP."}, "notes": ["Charges from +1 to −1 were calculated, in a supercell of 78 atoms whose images lie 12.1 Å apart. There, at one mean-value k-point, away from Γ, VASP relaxed nine defect structures with PBEsol, and then, with r²SCAN, the best at each charge that the defect held. A relaxation stops, often at its first step in the second functional, once it is predicted to gain under 4 meV more in the first or 8 meV in the second, and that gain is counted. One that runs out of steps may have up to 50 meV left. The size correction (after Kumagai and Oba) uses a static permittivity of 15.1 to 15.5 by axis. Of two sites it is on the one that is lowest at a charge of −1, by 0.48 eV in PBEsol. Its other charges were started only there, and on another site its levels may differ.", "Only the nearest neighbours are listed, so longer bonds may be left out.", "The remaining notes are on the crystal's structure and ground state.", "The gap in r²SCAN is typically 20 to 30% too narrow, by our tests."], "caution": "Some of these results are doubtful; see the notes after them.", "values": {"host_band_gap_eV": 1.92, "stable_charges": [0, -1], "transition_levels": [{"charges": "0/-1", "above_valence_band_eV": null, "below_conduction_band_eV": null}]}, "structure": {"origin_choice": 2, "cell": {"a": 12.182, "c": 5.7}, "sites": [["Cu", "16f", 0.0121, 0.0481, 0.6893], ["Si", "4a", 0, 0.25, 0.125], ["P", "16f", 0.0886, 0.1356, 0.3715], ["P", "16f", 0.1536, 0.4776, 0.1041]], "relaxed_in": "r²SCAN", "starting_structure": "a calculated one from the Materials Project"}, "ground_state": {"method": "r²SCAN", "program": "our DFT code", "energy_above_hull_meV_per_atom": 8, "magnetic_order": "none"}, "notes_on_the_results": {"notes": ["VASP then ran HSE06 on three of the defect's structures and on the perfect cell, with the atoms held. Those are the states that were stable in r²SCAN or might become so, and the hybrid hasn't tested any other charge. The valence-band top is the perfect cell's highest level, moved by HSE06's own step from its k-point to the true top, and the gap of 1.9 eV is HSE06's by our DFT code. The step from the perfect cell's highest filled level to the valence-band top is 0.23 eV, by two HSE06 runs in our DFT code on r²SCAN's structures: the perfect supercell at its one k-point, and the crystal's own cell on a k-mesh. Having only one k-point shifts that level, usually downwards through the exact exchange, and counting the step from it cancels that error.", "A carrier is widely spread in the hybrid. In so small a cell its exchange with itself and the size correction then make its level too deep, so that isn't settled. In our tests such acceptors came out 0.15 to 0.35 eV deeper than measured.", "As the Fermi level rises through the gap, the defect's charge goes from 0 to −1. (0/−1) isn't settled, and came out 0.31 eV above the valence-band top and 1.61 eV below the conduction-band bottom. No positive state was found to be stable in the gap (though the crossing (+1/0) lies only 0.03 eV inside the valence band).", "Counting from the valence-band top, the study from r²SCAN's energies, in the same gap, has (0/−1) at 0.16 eV.", "At a charge of −1, it has 3 P at 2.31 to 2.35 Å and 1 Cu at 2.33 Å, where P had 3 P at 2.18 to 2.22 Å and 1 Cu at 2.26 Å. At a charge of 0, with one unpaired electron and 37% of the atoms' spin on one Ge and one Cu, it has 3 P at 2.31 to 2.35 Å and 1 Cu at 2.37 Å, where P had 3 P at 2.18 to 2.22 Å and 1 Cu at 2.26 Å.", "At a charge of 0 a carrier has a wide orbital, which in so small a cell gains up to 0.10 eV too much by exchange with itself, so it may be bound that much less."]}, "run_times": {"this_property": ["Our DFT code, r²SCAN single point (26 atoms, 24 k-points): 16 s on 4 vCPUs (AMD EPYC).", "Our DFT code, HSE06 single point with band energies (26 atoms, 45 k-points, bands at 4 k-points): 5.0 min on 16 vCPUs (AMD EPYC).", "Our DFT code, r²SCAN single point with band energies (26 atoms, 45 k-points, bands at 4 k-points): 15 s on 4 vCPUs (AMD EPYC).", "Our DFT code, r²SCAN DFPT Γ-point phonons, permittivity and Born charges with their ground state (26 atoms, 45 k-points, further k-points of its own for the field's response): 1.7 min on 16 vCPUs (AMD EPYC).", "pydefect, finite-size charge corrections, 11 runs: 2 to 3 s each on 4 vCPUs (AMD EPYC), summing to 23 s.", "Our DFT code, HSE06 single point of the perfect supercell for the step to the valence-band top (78 atoms, 1 k-point): 15 s on 16 vCPUs (Intel Xeon).", "Our DFT code, HSE06 single point with band edges for the step to the valence-band top (26 atoms, 45 k-points): 42 s on 16 vCPUs (Intel Xeon).", "Its runs, timed or not, include those on the perfect crystal, and the semilocal search for the defect's structures."]}}